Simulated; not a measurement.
{"formula": "Mg2RhPt", "space_group": "Fm-3m", "property": "surface energy and work function", "of": {"face": "(1 1 1)", "termination": "half a plane of Pt, with Mg at 0.90 Å beneath it as cut"}, "method": {"name": "r²SCAN on a slab", "program": "dft", "known_error": "In our r²SCAN tests, work functions were 0.2 eV too low on average and up to 0.7 (37 faces of 16 crystals), and five elements' mean surface energies within 21% of measurement; compounds' are untested."}, "notes": ["The surface stress is rough: in our test on one face of a metal, it went from 0.8 to 1.9 N/m with the mesh and the thickness.", "The cut leaves half of one plane on each side, and a face that ends in a whole plane can have very different values.", "The cut breaks 24.0 Mg–Pt (2.69 Å), 18.0 Mg–Mg (3.11 Å), 18.0 Rh–Pt (3.11 Å) and 12.0 Mg–Rh (2.69 Å) bonds per nm², for the two new faces together.", "The slab is bare and stoichiometric. A learned potential (PET-OMat) chose its cut and starting positions, from which r²SCAN relaxed it. A reconstruction may have been missed, and no other thickness was tried.", "The values leave out spin–orbit coupling."], "structure": {"cell": {"a": 6.21}, "sites": [["Mg", "8c", 0.25, 0.25, 0.25], ["Rh", "4a", 0, 0, 0], ["Pt", "4b", 0.5, 0.5, 0.5]], "relaxed_in": "r²SCAN", "starting_structure": "a calculated one from the Open Quantum Materials Database", "slab": {"atoms": 32, "thickness_A": 14.3, "surface_cell": {"a": 4.39, "b": 7.61, "gamma": 90.0}}}, "values": {"surface_energy_J_per_m2": 2.0, "work_function_eV": 4.27, "tensile_surface_stress_averaged_over_directions_N_per_m": 1.3, "outer_atoms_move_out_from_slab_middle_A": {"Pt": -0.34}}, "ground_state": {"method": "r²SCAN", "program": "dft", "energy_above_hull_meV_per_atom": 0, "magnetic_order": "none"}, "notes_on_the_results": {"notes": ["Another cut of this face gives 2.08 J/m², as the mean of its two sides.", "Another cut of this face gives 1.99 J/m²."]}, "run_times": {"this_property": ["The learned potential PET-OMat, first guess at the structure, which DFT may not use (4 atoms): 10 s on 4 vCPUs (AMD EPYC).", "The learned potential PET-OMat, screening and relaxations of candidate slabs, 3 runs (at most 112 atoms): from 24 s (1 face) to 55 s (8 faces) on 16 vCPUs, summing to 1.7 min.", "r²SCAN relaxation in a fixed cell, 6 runs (cell with vacuum): from 21 s (20 atoms, 81 k-points, 4 steps) to 63 s (40 atoms, 36 k-points, 4 steps) on 16 vCPUs (Intel Xeon), summing to 3.8 min.", "r²SCAN single point, 6 runs: from 22 s (8 atoms, 1,976 k-points) to 97 s (40 atoms, 81 k-points, cell with vacuum) on 16 vCPUs, summing to 5.8 min.", "r²SCAN single point, 5 runs: from 45 s (4 atoms, 3,211 k-points) to 87 s (4 atoms, 3,510 k-points) on 4 vCPUs (Intel Xeon), summing to 5.4 min.", "Together these used 3.4 vCPU-hours.", "These runs were for 6 cuts of its faces together."]}}